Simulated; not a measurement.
{"formula": "CsTeS2", "space_group": "P2/c", "property": "orbital make-up of the electronic states", "method": {"name": "r²SCAN+rVV10, with Löwdin's projections of the states", "program": "our DFT code", "known_error": "In our tests on 61 crystals, our DFT code and VASP agreed within 0.05 eV on a centre and 1 point on a share nine times in ten, but another choice of orbitals often changes a share by 10 to 60% of itself, and typically moves a centre by 0.1 eV, or by 0.3 for an early metal's d and 0.7 for a metal's p."}, "notes": ["Our DFT code projects the states on free atoms' orbitals, made orthogonal by Löwdin's method, and our own script averages over energy, so counts and shares are approximate.", "A shell's centre is the mean energy of the middle 80% of its filled states, over all its element's atoms, and its marks are the means around their 10% and 90% points. Its count includes its share of the bonds, so a formally empty shell has one too.", "Energies are from the valence-band top, and states are counted down to −17 eV. A shell may have gaps between its marks, so its centre is a mean and needn't be a level. Weight in a distant band can pull a mark far out, and the centre too.", "The shares of the highest filled and the lowest empty state are means over any states that are degenerate with them. Those within 0.3 eV can differ, since a flatter band nearby can outweigh that state.", "The rest of the states lies in shells that aren't named, such as most elements' outer s, or in no orbital, as between the atoms. Most metals' empty p shells aren't projected on, so their neighbours' counts and shares take in part of that weight.", "The empty d shell of Cs isn't projected on, so the other atoms' shares take in part of that weight.", "These states are calculated without spin–orbit coupling, which would split Cs 5p and Te 5p.", "The remaining notes are on the crystal's structure and ground state.", "Without spin–orbit coupling, a narrow gap in r²SCAN+rVV10 of a compound of Sb, Te, Hg or Tl can be too wide as well as too narrow."], "caution": "The crystal's structure or ground state is in some doubt; see the notes after the results.", "values": {"filled_shells": {"Cs 5p": {"electrons_per_atom": 6.0, "centre_eV": -8.66, "lower_mark_eV": -8.8, "upper_mark_eV": -8.5}, "Te 5s": {"electrons_per_atom": 1.8, "centre_eV": -11.97, "lower_mark_eV": -15.1, "upper_mark_eV": -6.5}, "Te 5p": {"electrons_per_atom": 3.5, "centre_eV": null, "lower_mark_eV": null, "upper_mark_eV": -1.0}, "S 3p": {"electrons_per_atom": 4.7, "centre_eV": -2.7, "lower_mark_eV": -5.7, "upper_mark_eV": -1.4}}, "shares_within_0.3_eV_of_the_valence_band_top_percent": {"Te 5p": 50, "S 3p": 46, "the rest": 4}, "shares_within_0.3_eV_of_the_conduction_band_bottom_percent": {"S 3p": 46, "Te 5p": 45, "Te 5s": 1, "the rest": 8}, "shares_of_the_highest_filled_state_percent": {"Te 5p": 51, "S 3p": 46, "the rest": 3}, "shares_of_the_lowest_empty_state_percent": {"S 3p": 51, "Te 5p": 40, "Te 5s": 3, "the rest": 6}}, "structure": {"cell": {"a": 6.943, "b": 6.985, "c": 12.728, "beta": 108.39}, "sites": [["Cs", "4g", 0.1615, 0.2397, 0.1102], ["Te", "4g", 0.5242, 0.251, 0.9232], ["S", "4g", 0.2135, 0.2668, 0.6553], ["S", "4g", 0.335, 0.3516, 0.3942]], "relaxed_in": "r²SCAN+rVV10", "starting_structure": "a calculated one from the Alexandria database"}, "ground_state": {"method": "r²SCAN+rVV10", "program": "our DFT code", "energy_above_hull_meV_per_atom": 66, "magnetic_order": "none"}, "notes_on_the_results": {"notes": ["Part of Te 5p lies far down, among the s bands, which pull its lower mark down to −10.0 eV, and can pull its centre too, which comes out at −4.24 eV, so neither is given as a value.", "The highest energy at which Cs 5p holds most of the states is −8.37 eV, and the next band begins 3.05 eV above that.", "The remaining notes are on the crystal's structure and ground state.", "The crystal's relaxation moved far from the starting structure."]}, "run_times": {"this_property": ["Our DFT code, r²SCAN+rVV10 single point with density of states (16 atoms, 75 k-points, 360-point k-mesh for the density of states): 73 s on 16 vCPUs (Intel Xeon)."]}}